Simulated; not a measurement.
{"formula": "Cs3Ce3YS8", "space_group": "R-3m", "property": "band gap", "method": {"name": "HSE06, without phonons or spin–orbit coupling", "program": "The DFT code, with its own PAW data", "known_error": "We have no test on such magnets, and in our tests on 44 magnetic insulators of 3d metals HSE06 missed the measured gap by 0.7 eV on average."}, "notes": ["The remaining notes are on the crystal's structure and ground state.", "r²SCAN leaves the 4f electron of trivalent Ce at the Fermi level, which can make an insulator a metal. A partly filled 4f shell has several states in r²SCAN, and a calculation can end in one that is up to 0.1 eV per atom above the lowest.", "r²SCAN+rVV10 can give a metal moments that are too large, or that the real one lacks, and can choose the wrong order."], "caution": "The crystal's structure or ground state is in some doubt; see the notes after the results.", "values": {"band_gap_eV": 1.25, "gap_type": null, "least_direct_gap_eV": null, "sizes_of_the_largest_moments_within_atomic_spheres_μB": {"Ce": 0.99}}, "structure": {"cell": {"a": 8.274, "c": 24.319}, "sites": [["Cs", "9d", 0.5, 0, 0.5], ["Ce", "9e", 0.5, 0, 0], ["Y", "3a", 0, 0, 0], ["S", "6c", 0, 0, 0.2717], ["S", "18h", 0.1642, 0.8358, 0.0598]], "relaxed_in": "r²SCAN+rVV10", "starting_structure": "a calculated one from the Alexandria database"}, "ground_state": {"method": "r²SCAN+rVV10", "program": "dft", "energy_above_hull_meV_per_atom": 9, "band_gap_eV": 0.0, "magnetic_order": "ferromagnetic", "kind_of_order_is_decided_in_this_method": false}, "notes_on_the_results": {"notes": ["By itself the majority spin has a gap of 1.25 eV, and the minority spin one of 1.89.", "The band edges were sought over the whole zone, but the least direct gap wasn't.", "HSE06's state is the lowest that the DFT code found in a search among other orbitals, spin states and valences, in the ground state's cell and magnetic order.", "It lies 21 meV per atom below the state that HSE06 reaches without a search, which has no gap.", "Atoms of Ce whose moments are alike in size in r²SCAN+rVV10, at about 0.71 μB, have from 0.00 to 0.99 μB in it.", "Its electrons have less symmetry than the structure, which wasn't relaxed in that state.", "A distortion would probably widen the gap.", "The search can miss a lower state, and doesn't try orders of the charges or orbitals that need a larger cell.", "The gap is from a k-mesh of 50 points, and changes by under 1% on one of 147.", "The structure was relaxed as a metal's, since r²SCAN+rVV10 leaves it no gap.", "The remaining notes are on the crystal's structure and ground state.", "The magnetic order is undecided, since the lowest states are too close to rank with confidence.", "The magnetic order is in doubt, since the runs that ranked the orders may have filled the orbitals differently.", "The ground state's Fermi level lies less than 0.1 eV above a gap of about 1.3 eV, with 2 electrons between them for every 15 atoms, and less than 0.1 eV below a gap of about 0.7 eV, with 1 hole between them for every 15 atoms."]}, "run_times": {"this_property": ["HSE06 single point (15 atoms, 50 k-points, spin-polarised): 38 s on 16 vCPUs (Intel Xeon).", "HSE06 search for a lower state of the electrons (15 atoms, 50 k-points, spin-polarised): 15 min on 16 vCPUs (Intel Xeon).", "HSE06 single point with a search for the band edges (15 atoms, 50 k-points, spin-polarised): 40 s on 16 vCPUs (Intel Xeon).", "HSE06 single point with a search for the band edges, on a denser k-mesh (15 atoms, 147 k-points, spin-polarised): 2.1 min on 16 vCPUs (Intel Xeon).", "Together these used 4.9 vCPU-hours."]}}